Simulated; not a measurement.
{"formula": "LaMgAg2Au4", "space_group": "R-3m", "property": "electric field gradients and quadrupole couplings", "method": {"name": "r²SCAN", "program": "dft", "known_error": "These runs use's own PAW data, which differ from the ground state's."}, "notes": ["The gradients are for atoms at rest. Vzz is the tensor's principal value of largest size. A coupling is the size of eQVzz/h, for the isotope's tabulated quadrupole moment Q (Stone, IAEA, INDC(NDS)-0833, 2021). A site's number counts its element's sites in the structure's order.", "Spin–orbit coupling is left out, which can move the gradients at and beside Au. In our tests it moved some heavy elements' by next to nothing, and Bi's in Bi₂Se₃ by over half."], "caution": "Some of these results are doubtful; see the notes after them.", "values": {"sites": {"La": {"Vzz_1e21_V_per_m2": -1.86, "asymmetry": 0.0, "isotope": "139La", "quadrupole_coupling_size_MHz": 9.25, "highest_NQR_line_MHz": 1.98}, "Mg": {"Vzz_1e21_V_per_m2": -0.18, "asymmetry": 0.0, "isotope": "25Mg", "quadrupole_coupling_size_MHz": 0.869, "highest_NQR_line_MHz": 0.261}, "Ag": {"Vzz_1e21_V_per_m2": 5.28, "asymmetry": 0.0}, "Au1": {"Vzz_1e21_V_per_m2": 8.81, "asymmetry": 0.0, "Vzz_axis": "along c (towards a neighbouring Ag)", "isotope": "197Au", "quadrupole_coupling_size_MHz": 117, "highest_NQR_line_MHz": 58.3}, "Au2": {"Vzz_1e21_V_per_m2": 10.5, "asymmetry": 0.0, "Vzz_axis": "along c (towards a neighbouring Mg)", "isotope": "197Au", "quadrupole_coupling_size_MHz": 138, "highest_NQR_line_MHz": 69.2}}}, "structure": {"cell": {"a": 4.695, "c": 25.619}, "sites": [["La", "3a", 0, 0, 0], ["Mg", "3b", 0, 0, 0.5], ["Ag", "6c", 0, 0, 0.2414], ["Au", "6c", 0, 0, 0.128], ["Au", "6c", 0, 0, 0.3946]], "relaxed_in": "r²SCAN", "starting_structure": "a calculated one from the Alexandria database"}, "ground_state": {"method": "r²SCAN", "program": "dft", "energy_above_hull_meV_per_atom": 86, "magnetic_order": "none"}, "notes_on_the_results": {"notes": ["By Löwdin's projections in the DFT code, Au1's d orbitals hold 9.80 electrons, and dxy + dx²−y² − (dxz + dyz)/2 − dz² is +0.01, with z along the axis of Vzz; Au2's d orbitals hold 9.70 electrons, and dxy + dx²−y² − (dxz + dyz)/2 − dz² is −0.01, with z along the axis of Vzz. These counts move charge from anions to cations, so they compare only between sites with like neighbours, and to about 0.03 electron. A positive imbalance makes Vzz more positive, but uneven p orbitals, which aren't counted, often outweigh it.", "The gradient at Au1 and Au2 is less sure than the known error says. Those of linear gold(I) were 11 to 38% too small, and those of square-planar gold(III) up to 1.9 mm/s off, most of all where the measured one is near zero.", "At La, Mg and Ag, a coarser mesh of k-points may change the gradient by up to a quarter, or by 0.04 × 10²¹ V/m² where it is small."]}, "run_times": {"this_property": ["r²SCAN single point with electric field gradients (8 atoms, 2,916 k-points): 1.9 min on 4 vCPUs (Intel Xeon).", "r²SCAN single point with electric field gradients on a coarser k-mesh as a check (8 atoms, 1,323 k-points): 28 s on 4 vCPUs (Intel Xeon).", "r²SCAN single point (8 atoms, 578 k-points): 22 s on 4 vCPUs (AMD EPYC).", "Together these used 11 vCPU-minutes."]}}